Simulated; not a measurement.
{"formula": "Ba6Mg15In8", "space_group": "Fm-3m", "property": "electric field gradients and quadrupole couplings", "method": {"name": "r²SCAN", "program": "dft", "known_error": "In our tests on 74 crystals, 83 quadrupole couplings of various elements lay typically 10% from the measured ones, and within 25% four times in five, though small ones can be far off."}, "notes": ["The gradients are for atoms at rest. Vzz is the tensor's principal value of largest size. A coupling is the size of eQVzz/h, for the isotope's tabulated quadrupole moment Q (Stone, IAEA, INDC(NDS)-0833, 2021). A site's number counts its element's sites in the structure's order.", "Spin–orbit coupling is left out, which can move the gradients at and beside In. In our tests it moved some heavy elements' by next to nothing, and Bi's in Bi₂Se₃ by over half."], "caution": "Some of these results are doubtful; see the notes after them.", "structure": {"cell": {"a": 15.281}, "sites": [["Ba", "24e", 0.2655, 0, 0], ["Mg", "4a", 0, 0, 0], ["Mg", "24d", 0, 0.25, 0.25], ["Mg", "32f", 0.3246, 0.3246, 0.3246], ["In", "32f", 0.1321, 0.1321, 0.1321]], "relaxed_in": "r²SCAN", "starting_structure": "a calculated one from the Alexandria database"}, "values": {"sites": {"Ba": {"Vzz_1e21_V_per_m2": 8.7, "asymmetry": 0.0, "isotope": "137Ba", "quadrupole_coupling_size_MHz": 49.7, "highest_NQR_line_MHz": 24.8}, "Mg1": {"Vzz_1e21_V_per_m2": 0.0}, "Mg2": {"Vzz_1e21_V_per_m2": 0.29, "asymmetry": 0.9, "isotope": "25Mg", "quadrupole_coupling_size_MHz": 1.42, "highest_NQR_line_MHz": 0.381}, "Mg3": {"Vzz_1e21_V_per_m2": 0.04}, "In": {"Vzz_1e21_V_per_m2": -1.89, "asymmetry": 0.0, "Vzz_axis": "along ⟨111⟩", "isotope": "115In", "quadrupole_coupling_size_MHz": 35.3, "highest_NQR_line_MHz": 5.88}}}, "ground_state": {"method": "r²SCAN", "program": "dft", "energy_above_hull_meV_per_atom": 94, "magnetic_order": "none"}, "notes_on_the_results": {"notes": ["At In, a coarser mesh of k-points changes the gradient by 8%.", "Among the atoms of In, Vzz lies along 4 different directions.", "By Löwdin's projections, In's p orbital along the axis of Vzz holds 1.01 electrons, and the two across it 0.92 each on average. These counts move charge from anions to cations, so they compare only between sites with like neighbours, and to about 0.03 electron. In our tests an imbalance of under 0.2 electron followed the gradient poorly.", "At Ba, Mg2 and Mg3, a coarser mesh of k-points may change the gradient by up to a quarter, or by 0.04 × 10²¹ V/m² where it is small.", "At Mg3 the asymmetry comes out as 0.00, and 25Mg's coupling and highest NQR line as 0.19 and 0.057 MHz. Only Vzz is given as a value, and it shows only that the gradient is near zero, since in a metal so small a one may be mostly the k-mesh's noise.", "Where the asymmetry is near 1, Vzz's sign and axis say little."]}, "run_times": {"this_property": ["r²SCAN single point with electric field gradients (29 atoms, 5×5×5 k-mesh): 12 s on 16 vCPUs (Intel Xeon).", "r²SCAN single point with electric field gradients (29 atoms, 4×4×4 k-mesh): 44 s on 4 vCPUs (Intel Xeon).", "r²SCAN single point (29 atoms, 5×5×5 k-mesh): 29 s on 16 vCPUs (Intel Xeon).", "Together these used 14 vCPU-minutes."]}}